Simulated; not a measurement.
{"formula": "Cu3PS4", "space_group": "I-42m", "property": "effective masses", "method": {"name": "r²SCAN without spin–orbit coupling or phonons, as the bare bands' conductivity masses, averaged over each edge's carriers at 300 K", "program": "The DFT code and BoltzTraP2 26.3.1"}, "notes": ["A carrier's mass is the harmonic mean over directions.", "The distance to the next band is the least at one k-point, among the states within 0.1 eV of the edge.", "Spin–orbit coupling splits a degenerate valence top, and can make the holes' density-of-states mass lighter.", "Coordinates of k are in the reciprocal axes of the conventional cell.", "The remaining notes are on the crystal's structure and ground state.", "r²SCAN puts Cu's and Ag's filled d levels too high, so such a compound's gap is typically 0.6 to 1.1 eV too narrow, and can close."], "caution": "Some of these results are doubtful; see the notes after them.", "structure": {"cell": {"a": 5.188, "c": 10.201}, "sites": [["Cu", "2a", 0, 0, 0], ["Cu", "4d", 0, 0.5, 0.25], ["P", "2b", 0, 0, 0.5], ["S", "8i", 0.232, 0.232, 0.3805]], "relaxed_in": "r²SCAN", "starting_structure": "a calculated one from the Open Quantum Materials Database"}, "values": {"electron_mass_mₑ": 0.7, "electron_masses_by_direction_mₑ": {"in the ab plane": 0.56, "along c": 1.4}, "electron_density_of_states_mass_mₑ": 1.1, "effective_density_of_conduction_states_at_300_K_per_cm3": 2.9e+19, "conduction_bottom_at": "zone-boundary point k = (0.5, 0.5, 0)", "distance_to_the_next_conduction_band_eV": 1.06, "hole_mass_mₑ": 0.84, "hole_masses_by_direction_mₑ": {"in the ab plane": 0.88, "along c": 0.76}, "hole_density_of_states_mass_mₑ": 2.0, "effective_density_of_valence_states_at_300_K_per_cm3": 7.2e+19, "valence_top_at": "Γ", "distance_to_the_next_valence_band_eV": 0.0}, "ground_state": {"method": "r²SCAN", "program": "dft", "energy_above_hull_meV_per_atom": 6, "magnetic_order": "none"}, "notes_on_the_results": {"notes": ["Two bands meet at the valence top.", "The gap of these bands, 1.26 eV, is well under HSE06's with spin–orbit coupling, 2.10, so their edges may be other states than the real ones, or have other shapes.", "The remaining notes are on the crystal's structure and ground state.", "The crystal lies 6 meV per atom above another structure of this formula, a measured one (COD 8104123) in space group Pmn2_1."], "on_the_method": {"known_error": "These bands' gap is far from HSE06's, which our tests don't cover, and a light band's mass can then be off by a factor of two or more."}}, "run_times": {"this_property": ["r²SCAN single point with band energies, 2 runs (8 atoms, 75 k-points): 8 s (bands at 48 k-points) and 19 s (bands at 173 k-points) on 4 vCPUs (AMD EPYC).", "r²SCAN single point with band energies, 4 runs (8 atoms, 75 k-points): from 9 s to 13 s (both of those: bands at 320 k-points) on 16 vCPUs (AMD EPYC), summing to 47 s.", "BoltzTraP2, band interpolation and Boltzmann transport (8 atoms, 4 bands, 696 irreducible k-points): 27 s on 4 vCPUs (Intel Xeon).", "Together these used 16 vCPU-minutes."]}}